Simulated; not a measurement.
{"material": "amorphous GeO₂ on monolayer WS₂", "family": "amorphous insulators on monolayer channels", "design": {"channel": "WS2", "host": "Ge", "guest": null, "share": 0.3, "nitrogen": 0}, "what": "one periodic stack of amorphous GeO₂ and monolayer WS₂, with two interfaces", "formula": "W12Ge42H8O88S24", "method": "A stack is periodic, with one perfect trigonal prismatic sheet of 12 formula units between the two faces of a film of the insulator. The film was melted and quenched alone by the learned potential PET-MAD, with every mass set to 25 u, and four hydrogens on each face, which extra anions balance (two H₂O in an oxide). Restraints kept it within 21 Å, the anions apart, and each hydrogen on an anion near its face. That potential, with D3's dispersion, laid the sheet on the film and set the stack's height. Then r²SCAN+rVV10 relaxed its atoms for up to about eight steps at Γ, and r²SCAN at one other k-point lined up the sheet and the film's middle by the potentials at their atoms. The insulator's edges are medians over 6 cells of the glass alone, which PET-MAD quenched and r²SCAN relaxed. They are from PBE0 with 1/ε∞ of exact exchange, in one snapshot of PET-MAD's zero-point and 300 K vibrations. The sheet is cut from the 2H crystal, as r²SCAN+rVV10 relaxes that. Its edges are the free sheet's in HSE06, each moved as spin–orbit coupling moves r²SCAN's. The code is our DFT code, but for the crystal, the spin–orbit shifts and the glass's ε∞, which are VASP's.", "check_against_measurements": {"summary": "This method failed its check, against 20 barriers for holes by photoemission on MoS₂ and WS₂ of one or more layers. A change of insulator was 1.31 eV off (root mean square), where 0.5 was allowed and predicting no change gives 1.28. The values were 1.0 eV off, and the worst, one each of TiO₂ and ZnO, 2.5 eV. Three changes of channel on silica were 0.95 eV off, against 0.57. Six conduction edges by internal photoemission were from 0.4 eV too low to 1.4 eV too high. These figures are from before hydrogen was tethered to the anions in the melt. The channel's gap, which the barrier for electrons subtracts, is unchecked, as are the density, the permittivity and the bonds.", "properties": {}}, "caveats": ["The barriers rest on the dipoles of the film's faces, which the potential and the assumed amount of hydrogen set, and the standard errors leave that out. The potential feels no long-range field, and nothing keeps a film unpolarised. So a stack's barriers are for the film's middle, between faces whose own can differ by 2 eV. An insulator that is grown on a sheet may meet it quite differently, and its screening of the sheet's gap isn't included.", "A stack has a gap if r²SCAN gives it over 0.3 eV at its one k-point. The others are averaged in, and the mean is unsound if they are the majority.", "By our own rule, a cell is partly crystallised if its cations' strongest Bragg peak is over half a perfect crystal's. Glassy ones have 0.15 to 0.4 of it, and some lie between.", "The hybrid's gaps of these glasses can miss those of real films by about 2 eV either way. Silica's is 9.9 eV against a measured 8.9 (Afanas'ev and Stesmans, 2000).", "The quick quench leaves defects in some films, such as molecules of water, or silicon with under four anions."], "this_stack": {"electron_barrier_ev": -0.017, "hole_barrier_ev": 4.572, "r2scan_gap_at_one_k_point_ev": 1.445}, "mean_of_all_stacks": {"electron_barrier_ev": 0.341, "hole_barrier_ev": 4.214, "percent_with_a_gap": 100.0}, "partly_crystallised": false, "strongest_bragg_peak_of_the_cations": 0.318, "closest_pair_across_without_hydrogen": {"atoms": "S–O", "angstrom": 2.96}, "hydrogens_on_no_anion": 0, "quench_ps": 15.0, "structure_from_learned_potential": {"lattice_angstrom": [[10.97, 0.0, 0.0], [-5.485, 9.5, 0.0], [0.0, 0.0, 28.135]], "sites_fractional": [["W", 0.1714, 0.6828, 0.0578], ["S", 0.8386, 0.3497, 0.0021], ["S", 0.8376, 0.3486, 0.1131], ["W", 0.3378, 0.0155, 0.0576], ["S", 0.0042, 0.6822, 0.0024], ["S", 0.0045, 0.6828, 0.1132], ["W", 0.1724, 0.1826, 0.0575], ["S", 0.8379, 0.8482, 0.002], ["S", 0.8378, 0.8514, 0.1125], ["W", 0.3391, 0.5159, 0.0578], ["S", 0.0063, 0.1844, 0.0023], ["S", 0.0049, 0.1823, 0.1127], ["W", 0.5048, 0.8491, 0.0572], ["S", 0.1724, 0.5167, 0.0028], ["S", 0.1711, 0.5158, 0.1128], ["W", 0.5044, 0.3486, 0.0577], ["S", 0.1704, 0.0147, 0.0021], ["S", 0.1709, 0.0159, 0.1132], ["W", 0.6719, 0.6826, 0.0576], ["S", 0.3385, 0.3497, 0.0021], ["S", 0.338, 0.3494, 0.1132], ["W", 0.8382, 0.0162, 0.0568], ["S", 0.5056, 0.682, 0.0021], ["S", 0.506, 0.6838, 0.1127], ["W", 0.6706, 0.182, 0.0573], ["S", 0.3373, 0.8483, 0.0019], ["S", 0.3384, 0.8488, 0.113], ["W", 0.8376, 0.5154, 0.0579], ["S", 0.5039, 0.1821, 0.0018], ["S", 0.5044, 0.1821, 0.1132], ["W", 0.0043, 0.8492, 0.0577], ["S", 0.6718, 0.5157, 0.0022], ["S", 0.6713, 0.5164, 0.1132], ["W", 0.0046, 0.3493, 0.0577], ["S", 0.6713, 0.0155, 0.0015], ["S", 0.6717, 0.0155, 0.1126], ["O", 0.5876, 0.6735, 0.3823], ["Ge", 0.3766, 0.8276, 0.3255], ["Ge", 0.4458, 0.2509, 0.4409], ["O", 0.374, 0.8768, 0.6405], ["O", 0.0531, 0.9848, 0.3426], ["Ge", 0.4372, 0.646, 0.2527], ["O", 0.9892, 0.9971, 0.8206], ["O", 0.6106, 0.0814, 0.4747], ["O", 0.7134, 0.6296, 0.4664], ["O", 0.7237, 0.5077, 0.8], ["Ge", 0.6347, 0.9371, 0.479], ["O", 0.4085, 0.6593, 0.8924], ["O", 0.1061, 0.4451, 0.2994], ["O", 0.2385, 0.3961, 0.3805], ["O", 0.7155, 0.8156, 0.8776], ["O", 0.7759, 0.9349, 0.4488], ["O", 0.5608, 0.6069, 0.548], ["O", 0.2202, 0.8261, 0.4792], ["Ge", 0.6734, 0.0551, 0.7392], ["O", 0.8682, 0.3102, 0.4931], ["O", 0.2142, 0.5819, 0.6385], ["O", 0.1092, 0.1697, 0.6558], ["Ge", 0.642, 0.5654, 0.4103], ["O", 0.5455, 0.9087, 0.3541], ["Ge", 0.1904, 0.9347, 0.4414], ["O", 0.9313, 0.8398, 0.6392], ["Ge", 0.1732, 0.2675, 0.6035], ["O", 0.8393, 0.0243, 0.6181], ["O", 0.7883, 0.5741, 0.3821], ["Ge", 0.4583, 0.0407, 0.6661], ["O", 0.3186, 0.6845, 0.3674], ["Ge", 0.0266, 0.3882, 0.5247], ["Ge", 0.7295, 0.6633, 0.5265], ["O", 0.1758, 0.1388, 0.5673], ["O", 0.2626, 0.7718, 0.7604], ["O", 0.1778, 0.3949, 0.9033], ["Ge", 0.6627, 0.4411, 0.8566], ["O", 0.5977, 0.5772, 0.7215], ["O", 0.5121, 0.6534, 0.8043], ["O", 0.5546, 0.2574, 0.8537], ["O", 0.3497, 0.0778, 0.4177], ["Ge", 0.8801, 0.3652, 0.7107], ["O", 0.0057, 0.7075, 0.3075], ["O", 0.5663, 0.5139, 0.8823], ["O", 0.0658, 0.3253, 0.5777], ["O", 0.0608, 0.9615, 0.4686], ["Ge", 0.9457, 0.3482, 0.3308], ["O", 0.9813, 0.6245, 0.6404], ["O", 0.4898, 0.7931, 0.4533], ["Ge", 0.0392, 0.5104, 0.6201], ["O", 0.1206, 0.8441, 0.5725], ["O", 0.1225, 0.6299, 0.9012], ["Ge", 0.4906, 0.1687, 0.7989], ["O", 0.4952, 0.2904, 0.2792], ["Ge", 0.8194, 0.9777, 0.5588], ["O", 0.1101, 0.8135, 0.3963], ["O", 0.629, 0.8761, 0.7382], ["Ge", 0.2275, 0.5606, 0.8783], ["O", 0.3316, 0.4135, 0.6171], ["O", 0.1458, 0.4232, 0.4775], ["O", 0.7974, 0.7692, 0.7794], ["O", 0.6066, 0.316, 0.4721], ["O", 0.6129, 0.7342, 0.2355], ["Ge", 0.5038, 0.5435, 0.606], ["O", 0.0283, 0.1681, 0.4215], ["Ge", 0.3639, 0.7272, 0.6152], ["O", 0.4686, 0.1806, 0.6347], ["O", 0.5753, 0.0725, 0.7856], ["O", 0.0156, 0.6556, 0.8131], ["Ge", 0.9956, 0.0812, 0.3073], ["Ge", 0.097, 0.3497, 0.4202], ["O", 0.0322, 0.5278, 0.5573], ["O", 0.6144, 0.4799, 0.6292], ["O", 0.748, 0.4126, 0.7086], ["Ge", 0.2484, 0.9232, 0.758], ["Ge", 0.7785, 0.7654, 0.2545], ["Ge", 0.1139, 0.8638, 0.3381], ["O", 0.8759, 0.7567, 0.2063], ["O", 0.3965, 0.5125, 0.2956], ["O", 0.8329, 0.4088, 0.3117], ["Ge", 0.1239, 0.6108, 0.7807], ["O", 0.2864, 0.9207, 0.3172], ["Ge", 0.6319, 0.7251, 0.7575], ["Ge", 0.2606, 0.8602, 0.5391], ["O", 0.9001, 0.1671, 0.3242], ["Ge", 0.9565, 0.0037, 0.656], ["O", 0.8266, 0.608, 0.5609], ["O", 0.3737, 0.0467, 0.5383], ["Ge", 0.9606, 0.7321, 0.5998], ["O", 0.0371, 0.4994, 0.7345], ["O", 0.9635, 0.0316, 0.9141], ["O", 0.1932, 0.532, 0.8175], ["O", 0.6932, 0.2776, 0.5674], ["O", 0.6487, 0.9286, 0.5412], ["O", 0.4718, 0.3296, 0.5561], ["Ge", 0.9009, 0.897, 0.8724], ["Ge", 0.9538, 0.9194, 0.764], ["Ge", 0.4918, 0.7591, 0.3927], ["O", 0.7301, 0.613, 0.2892], ["O", 0.2439, 0.1721, 0.9003], ["Ge", 0.2295, 0.396, 0.3181], ["O", 0.3385, 0.7605, 0.5554], ["Ge", 0.5821, 0.3225, 0.5992], ["O", 0.8185, 0.4879, 0.8886], ["O", 0.9409, 0.1096, 0.5196], ["O", 0.5028, 0.6956, 0.6287], ["Ge", 0.9558, 0.039, 0.4645], ["O", 0.314, 0.0358, 0.8084], ["O", 0.1647, 0.2257, 0.2923], ["Ge", 0.5552, 0.6626, 0.8645], ["Ge", 0.3256, 0.1767, 0.5361], ["O", 0.628, 0.0856, 0.6828], ["Ge", 0.6898, 0.2434, 0.5051], ["O", 0.9136, 0.9957, 0.7165], ["O", 0.9269, 0.355, 0.6521], ["O", 0.0777, 0.8785, 0.7435], ["O", 0.3122, 0.2353, 0.4796], ["O", 0.3557, 0.034, 0.714], ["O", 0.3863, 0.7685, 0.2686], ["O", 0.8393, 0.211, 0.7437], ["O", 0.9759, 0.3866, 0.3918], ["O", 0.3391, 0.5629, 0.2017], ["Ge", 0.6424, 0.4529, 0.7442], ["O", 0.4918, 0.2907, 0.7579], ["Ge", 0.9806, 0.6389, 0.8739], ["O", 0.8749, 0.9451, 0.2699], ["O", 0.9645, 0.7839, 0.8902], ["Ge", 0.8375, 0.5696, 0.3238], ["O", 0.8477, 0.8423, 0.5398], ["O", 0.497, 0.3936, 0.4027], ["H", 0.2407, 0.529, 0.2075], ["H", 0.3975, 0.2244, 0.2852], ["H", 0.8464, 0.6598, 0.1995], ["H", 0.5031, 0.381, 0.2841], ["H", 0.0673, 0.0849, 0.9106], ["H", 0.2659, 0.1401, 0.8713], ["H", 0.0813, 0.3254, 0.8964], ["H", 0.2665, 0.2682, 0.8948]]}, "structure_after_r2scan": {"lattice_angstrom": [[10.97, 0.0, 0.0], [-5.485, 9.5, 0.0], [0.0, 0.0, 28.135]], "sites_fractional": [["W", 0.1886, 0.712, 0.0558], ["S", 0.8556, 0.3782, 0.9998], ["S", 0.8546, 0.3771, 0.1114], ["W", 0.3547, 0.0443, 0.0554], ["S", 0.0214, 0.7111, 0.0002], ["S", 0.0217, 0.7113, 0.1116], ["W", 0.1886, 0.2111, 0.0554], ["S", 0.8533, 0.8758, 0.0004], ["S", 0.855, 0.8799, 0.1114], ["W", 0.3559, 0.5445, 0.0559], ["S", 0.0218, 0.2119, 0.0001], ["S", 0.0218, 0.211, 0.1113], ["W", 0.5219, 0.8779, 0.0555], ["S", 0.1898, 0.5459, 0.0006], ["S", 0.1882, 0.5448, 0.1112], ["W", 0.5214, 0.3773, 0.0556], ["S", 0.1871, 0.0433, 0.9999], ["S", 0.1883, 0.0446, 0.1114], ["W", 0.6884, 0.7112, 0.0563], ["S", 0.3555, 0.378, 0.9997], ["S", 0.355, 0.3769, 0.1113], ["W", 0.8548, 0.0446, 0.0553], ["S", 0.5228, 0.7109, 0.0002], ["S", 0.5218, 0.7119, 0.1117], ["W", 0.6882, 0.211, 0.0553], ["S", 0.3548, 0.8776, 0.9997], ["S", 0.3556, 0.8785, 0.1114], ["W", 0.8552, 0.5443, 0.0558], ["S", 0.5215, 0.2112, 0.9996], ["S", 0.5215, 0.2106, 0.1112], ["W", 0.0209, 0.8776, 0.0559], ["S", 0.6888, 0.5449, 0.0002], ["S", 0.6881, 0.5436, 0.1117], ["W", 0.0217, 0.3779, 0.0557], ["S", 0.6882, 0.0443, 0.9994], ["S", 0.6884, 0.0447, 0.1112], ["O", 0.5798, 0.6597, 0.383], ["Ge", 0.357, 0.8007, 0.3256], ["Ge", 0.4355, 0.2367, 0.4424], ["O", 0.3673, 0.8699, 0.6379], ["O", 0.0382, 0.962, 0.3424], ["Ge", 0.432, 0.6307, 0.2535], ["O", 0.9832, 0.9897, 0.8191], ["O", 0.6036, 0.0698, 0.4747], ["O", 0.7077, 0.6175, 0.4664], ["O", 0.7254, 0.4977, 0.7973], ["Ge", 0.6283, 0.9254, 0.4786], ["O", 0.4059, 0.656, 0.891], ["O", 0.1042, 0.4347, 0.301], ["O", 0.2362, 0.3852, 0.382], ["O", 0.7096, 0.8152, 0.8739], ["O", 0.7712, 0.9261, 0.449], ["O", 0.5531, 0.5955, 0.5478], ["O", 0.2186, 0.8193, 0.4795], ["Ge", 0.6674, 0.0453, 0.7389], ["O", 0.8621, 0.2965, 0.4939], ["O", 0.2094, 0.574, 0.6388], ["O", 0.1014, 0.1598, 0.6569], ["Ge", 0.6339, 0.5509, 0.4103], ["O", 0.5293, 0.8864, 0.3525], ["Ge", 0.1816, 0.922, 0.4413], ["O", 0.9263, 0.8308, 0.6391], ["Ge", 0.1682, 0.2571, 0.6048], ["O", 0.8331, 0.0143, 0.618], ["O", 0.7791, 0.5571, 0.3828], ["Ge", 0.4546, 0.0316, 0.6655], ["O", 0.3049, 0.6636, 0.3697], ["Ge", 0.0214, 0.3766, 0.5252], ["Ge", 0.7222, 0.6513, 0.5264], ["O", 0.1713, 0.1269, 0.5697], ["O", 0.254, 0.7655, 0.7572], ["O", 0.173, 0.3952, 0.9028], ["Ge", 0.6645, 0.4379, 0.8549], ["O", 0.5921, 0.5682, 0.7201], ["O", 0.5063, 0.6407, 0.8032], ["O", 0.557, 0.2536, 0.8526], ["O", 0.3403, 0.0662, 0.4173], ["Ge", 0.8717, 0.3564, 0.711], ["O", 0.9932, 0.6768, 0.3104], ["O", 0.5682, 0.5112, 0.8799], ["O", 0.0627, 0.3156, 0.5783], ["O", 0.0521, 0.9464, 0.4698], ["Ge", 0.9433, 0.3375, 0.3317], ["O", 0.9763, 0.6162, 0.6402], ["O", 0.4838, 0.7813, 0.4532], ["Ge", 0.0341, 0.5018, 0.6206], ["O", 0.1137, 0.8334, 0.5716], ["O", 0.1237, 0.6365, 0.9006], ["Ge", 0.4867, 0.163, 0.7988], ["O", 0.5706, 0.3694, 0.3113], ["Ge", 0.8129, 0.9669, 0.5589], ["O", 0.0971, 0.7962, 0.398], ["O", 0.6217, 0.8663, 0.739], ["Ge", 0.2237, 0.5612, 0.8785], ["O", 0.3263, 0.4033, 0.6188], ["O", 0.1409, 0.4119, 0.4784], ["O", 0.7929, 0.7572, 0.7774], ["O", 0.5981, 0.3024, 0.4727], ["O", 0.6089, 0.74, 0.2403], ["Ge", 0.4974, 0.5333, 0.606], ["O", 0.028, 0.1573, 0.4224], ["Ge", 0.3588, 0.7182, 0.615], ["O", 0.4674, 0.1748, 0.6353], ["O", 0.5687, 0.0647, 0.7844], ["O", 0.0197, 0.6694, 0.8132], ["Ge", 0.9945, 0.0717, 0.3079], ["Ge", 0.0937, 0.3389, 0.4208], ["O", 0.0259, 0.516, 0.5577], ["O", 0.6106, 0.4731, 0.6291], ["O", 0.7344, 0.3957, 0.7059], ["Ge", 0.2431, 0.9186, 0.7568], ["Ge", 0.7774, 0.7681, 0.2532], ["Ge", 0.0952, 0.8375, 0.3387], ["O", 0.8666, 0.7514, 0.2046], ["O", 0.397, 0.5009, 0.2979], ["O", 0.8243, 0.389, 0.312], ["Ge", 0.1164, 0.6094, 0.7811], ["O", 0.2692, 0.8963, 0.3185], ["Ge", 0.6265, 0.7149, 0.757], ["Ge", 0.2561, 0.8495, 0.5395], ["O", 0.8994, 0.1567, 0.3262], ["Ge", 0.9491, 0.9935, 0.6564], ["O", 0.8201, 0.5971, 0.561], ["O", 0.3711, 0.0356, 0.5411], ["Ge", 0.9543, 0.7228, 0.5994], ["O", 0.0223, 0.4939, 0.7363], ["O", 0.9554, 0.0387, 0.9111], ["O", 0.187, 0.5319, 0.8174], ["O", 0.6891, 0.2697, 0.5673], ["O", 0.6422, 0.918, 0.5411], ["O", 0.4661, 0.3197, 0.557], ["Ge", 0.8953, 0.8974, 0.8725], ["Ge", 0.9472, 0.9109, 0.7634], ["Ge", 0.4808, 0.7419, 0.3928], ["O", 0.7339, 0.6267, 0.2918], ["O", 0.2352, 0.1759, 0.8934], ["Ge", 0.2273, 0.3856, 0.3194], ["O", 0.3319, 0.7472, 0.5549], ["Ge", 0.5797, 0.3157, 0.5996], ["O", 0.8217, 0.4872, 0.886], ["O", 0.9366, 0.0985, 0.5202], ["O", 0.4973, 0.6861, 0.6285], ["Ge", 0.9511, 0.0279, 0.465], ["O", 0.3092, 0.0302, 0.8071], ["O", 0.1654, 0.2141, 0.2956], ["Ge", 0.5515, 0.6575, 0.8636], ["Ge", 0.3206, 0.1636, 0.5383], ["O", 0.6227, 0.0702, 0.6815], ["Ge", 0.6836, 0.2315, 0.5052], ["O", 0.9013, 0.9845, 0.7161], ["O", 0.9242, 0.3471, 0.6528], ["O", 0.0759, 0.8815, 0.7399], ["O", 0.3022, 0.2179, 0.4817], ["O", 0.3531, 0.028, 0.7128], ["O", 0.3616, 0.7379, 0.2692], ["O", 0.8328, 0.2019, 0.743], ["O", 0.9716, 0.3745, 0.393], ["O", 0.3423, 0.5363, 0.2032], ["Ge", 0.6358, 0.4436, 0.7429], ["O", 0.4843, 0.284, 0.7579], ["Ge", 0.981, 0.6447, 0.8741], ["O", 0.8821, 0.9489, 0.2659], ["O", 0.9585, 0.7851, 0.8911], ["Ge", 0.8149, 0.5453, 0.3229], ["O", 0.8394, 0.8298, 0.5406], ["O", 0.4837, 0.3815, 0.4059], ["H", 0.2655, 0.5519, 0.1952], ["H", 0.5166, 0.2718, 0.3206], ["H", 0.8222, 0.6554, 0.1933], ["H", 0.5081, 0.4087, 0.311], ["H", 0.0592, 0.0938, 0.9068], ["H", 0.2476, 0.1479, 0.8621], ["H", 0.0725, 0.3303, 0.9023], ["H", 0.2546, 0.2723, 0.8911]]}, "definitions": "The barrier for holes is the channel's valence edge less the insulator's, and that for electrons is the insulator's conduction edge less the channel's. By our own rule, the glass's valence edge passes over one filled level for every 20 anions, which in oxides usually puts it 0.2 to 0.7 eV under the highest, and with nitrogen can put it further. Its conduction edge passes over up to as many empty levels that are spread over fewer than ten atoms.", "run_times": ["r²SCAN and HSE06 on the channel in our DFT code, 2 runs (3 to 12 atoms): 22 to 28 s each on 16 vCPUs (AMD EPYC, Intel Xeon).", "melt, quench and vibrations of the glass with PET-MAD, 6 runs (114 atoms): 2,234 to 2,953 s each on 4 vCPUs (AMD EPYC).", "r²SCAN relaxation of the glass in our DFT code, 6 runs (114 atoms): 148 to 634 s each on 16 vCPUs (AMD EPYC, Intel Xeon).", "levels of the glass in our DFT code, once with HSE06 and twice with dielectric-dependent PBE0, 6 runs (114 atoms): 408 to 4,064 s each on 16 vCPUs (AMD EPYC, Intel Xeon).", "melt and quench of the film with PET-MAD, 16 runs (138 atoms): 2,166 to 3,931 s each on 4 vCPUs (AMD EPYC).", "relaxation of the sheet on the film with PET-MAD and D3, 16 runs (174 atoms): 243 to 944 s each on 4 vCPUs (AMD EPYC, Intel Xeon).", "r²SCAN+rVV10 relaxation of the stack in our DFT code, 16 runs (174 atoms): 64 to 378 s each on 16 vCPUs (AMD EPYC, Intel Xeon)."]}